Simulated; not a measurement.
{"formula": "HfTiGe2O8", "space_group": "I-4m2", "property": "band gap", "method": {"name": "HSE06, without phonons or spin–orbit coupling, but for the values that name the coupling", "program": "dft"}, "notes": ["The change that spin–orbit coupling makes to the gap is from HSE06 made self-consistent with it.", "Coordinates of k are in the reciprocal axes of the conventional cell."], "structure": {"cell": {"a": 6.525, "c": 6.232}, "sites": [["Hf", "2a", 0, 0, 0], ["Ti", "2c", 0, 0.5, 0.25], ["Ge", "2b", 0, 0, 0.5], ["Ge", "2d", 0, 0.5, 0.75], ["O", "8i", 0.1947, 0, 0.693], ["O", "8i", 0.3138, 0, 0.0522]], "relaxed_in": "r²SCAN", "starting_structure": "a calculated one from the Alexandria database"}, "values": {"band_gap_eV": 4.5, "gap_type": "indirect", "valence_top_at": "zone-boundary point k = (0.5, 0, 0.5)", "conduction_bottom_at": "zone-boundary point k = (0.5, 0.5, 0)", "least_direct_gap_eV": 4.7, "least_direct_gap_at": "zone-boundary point k = (0.5, 0, 0.5)", "band_gap_with_spin_orbit_eV": 4.5, "least_direct_gap_with_spin_orbit_eV": 4.7}, "ground_state": {"method": "r²SCAN", "program": "dft", "energy_above_hull_meV_per_atom": 110, "band_gap_eV": 3.22, "band_gap_with_spin_orbit_eV": 3.21, "magnetic_order": "none"}, "notes_on_the_results": {"on_the_method": {"known_error": "In our tests on 35 oxides of early transition metals to which it gave over 4 eV, HSE06's gap was always wider than the measured one, mostly an edge of absorption, by 1.0 eV on average."}}, "run_times": {"this_property": ["HSE06 single point with band energies, 2 runs (12 atoms): 12 s (3×3×3 k-mesh, bands at 2 k-points) and 13 s (32 k-points, bands at 1 k-point) on 16 vCPUs (AMD EPYC).", "HSE06+SOC single point with band energies (12 atoms, 3×3×3 k-mesh, bands at 2 k-points): 62 s on 16 vCPUs (AMD EPYC).", "Together these used 23 vCPU-minutes."]}}